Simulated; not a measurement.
{"formula": "GaTe", "space_group": "C2/m", "property": "the electronic and static permittivities, Born charges and optical vibrations at Γ", "method": {"name": "the dielectric response, starting from the crystal as relaxed in r²SCAN+D4", "program": "our DFT code", "run_in": "r²SCAN+D4", "as_run": ["Our DFT code calculated the response to a field by perturbation theory in r²SCAN, and the vibrations at Γ from displacements in r²SCAN+D4, for the relaxed crystal."], "by_quantity": ["birefringence: r²SCAN, of the electrons alone, at long wavelengths; in size", "electronic permittivity: r²SCAN", "refractive index: r²SCAN, of the electrons alone, at long wavelengths"], "in_general": "Perturbation theory gives the electronic permittivity and, except in most magnets, the Born charges. Where it can't take the ground state's functional, another stands in. Harmonic vibrations give the ions' part. Against measurements, r²SCAN's electronic permittivity was typically 5% off (HSE06's 2%), at worst 31% high or 66% low, and the top frequency 3%. Across 120 crystals, r²SCAN's static permittivity was typically 4% off below 20, and 21% above. Our DFT code gives the electrons' response and force constants. A repeat uses VASP. Our own scripts take slopes where runs give only forces or Berry phases, impose symmetry and sum rules, find the modes, and apply Gonze and Lee's formulas.", "caveats": ["In our tests r²SCAN's ε∞ was 7% above measurement in GaAs, but 29% in Cu₂O, whose band edge has d states."]}, "notes": ["Our DFT code calculated the response to a field by perturbation theory in r²SCAN, and the vibrations at Γ from displacements in r²SCAN+D4, for the relaxed crystal."], "caution": "Some of these results are doubtful; see the notes after them.", "values": {"electronic_permittivity": "8.48 (in r²SCAN)", "static_permittivity": 10.5, "refractive_index": "2.912 (in r²SCAN)", "birefringence": "0.392 (in r²SCAN)", "lowest_optical_vibration_at_Γ_in_cm⁻¹": 41, "highest_vibration_at_Γ_without_the_longitudinal_shift_in_cm⁻¹": 285, "highest_vibration_at_Γ_with_the_longitudinal_shift_in_cm⁻¹": 285}, "structure": {"cell": {"a": 17.701, "b": 4.086, "c": 10.586, "beta": 105.65}, "sites": [["Ga", "4i", 0.0628, 0, 0.0826], ["Ga", "4i", 0.2609, 0, 0.6983], ["Ga", "4i", 0.3621, 0, 0.5835], ["Te", "4i", 0.0415, 0, 0.3247], ["Te", "4i", 0.3385, 0, 0.326], ["Te", "4i", 0.3457, 0, 0.9474]], "relaxed_in": "r²SCAN+D4", "starting_structure": "a measured one from the Crystallography Open Database"}, "notes_on_the_results": {"notes": ["Electronic permittivity ε∞, with the ions held: 9.27 along b, and from 7.04 to 9.13 in the plane of a and c, with a mean of 8.48. Well below the gap and above the vibrations, the mean gives a refractive index of 2.912, and the birefringence is 0.392. Light that passes straight through the layers has indices of 3.021 and 3.045, which differ by 0.024. In r²SCAN, whose gaps are usually too narrow, the least direct gap is only 1.38 eV, so the index and the figures that follow from it may be too large. In our tests r²SCAN's ε∞ was 7% above measurement in GaAs, but 29% in Cu₂O, whose band edge has d states.", "Born charges in e, as means over directions: Ga1 +1.69 (principal values +0.89, +2.06 and +2.12), Ga2 +1.70 (principal values +0.65, +2.12 and +2.33), Ga3 +1.67 (principal values +0.66, +2.17 and +2.18), Te1 −1.69 (principal values −2.23, −2.05 and −0.80), Te2 −1.60 (principal values −2.24, −1.87 and −0.67), Te3 −1.77 (principal values −2.39, −2.15 and −0.76).", "Static permittivity, with the ions free and the cell held: 12.1 along b, and from 7.36 to 12.1 in the plane of a and c, with a mean of 10.5. For a field straight across the layers it is 7.36. Of the 2.03 that the ions add to the mean, 0.84 comes from the vibration at 176 cm⁻¹ (kinetic energy 64% Ga and 36% Te), 0.49 from that at 143 cm⁻¹ (51% Te and 49% Ga) and 0.30 from that at 197 cm⁻¹ (72% Ga and 28% Te). The polar vibrations' mean frequency, weighted by what each adds and taken over inverse squares, is 168 cm⁻¹. That leaves out those under 143 cm⁻¹, which together add only 0.10.", "Optical vibrations at Γ, without the longitudinal shift, run from 41 to 285 cm⁻¹, and number 33. The lowest one's kinetic energy is 64% Te and 36% Ga, and the highest one's 94% Ga. With the field that a long polar wave brings, the polar vibrations reach 277 cm⁻¹ at most, so the highest frequency is still the 285 of one that isn't polar."], "on_the_method": {"caveats": ["In r²SCAN, whose gaps are usually too narrow, the least direct gap is only 1.38 eV, so the index and the figures that follow from it may be too large."]}}, "run_times": {"this_calculation": ["Our DFT code, r²SCAN+D4 finite-difference Γ-point phonons with their ground state (12 atoms, 60 k-points): 8.0 min on 16 vCPUs (Intel Xeon).", "Our DFT code, r²SCAN DFPT permittivity and Born charges with their ground state (12 atoms, 60 k-points, 576-point k-mesh for the field's response in a reduced basis): 30 min on 16 vCPUs (Intel Xeon).", "Together these used 10 vCPU-hours."]}}